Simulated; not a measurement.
{"formula": "BeAs2", "space_group": "C2/c", "property": "point defect", "of": {"defect": "P on As's site", "site": ["As", "8f", 0.1691, 0.0627, 0.9273]}, "method": {"name": "HSE06 supercell at one k-point, with the atoms held where r²SCAN left them after a search in PBEsol, and corrected for its size", "program": "VASP 6.6.1, with our DFT code for the band gap and the permittivities, and pydefect 0.10.1 for the correction", "known_error": "This sort of defect wasn't checked systematically, but donors' levels deeper than 0.1 eV were 0.3 eV from measured ones on average, and anion vacancies' 0.5 eV."}, "notes": ["VASP then ran HSE06 on one of the defect's structures and on the perfect cell, with the atoms held. Those are the states that were stable in r²SCAN or might become so, and the hybrid hasn't tested any other charge. The valence-band top is the perfect cell's highest level, moved by r²SCAN's step from its k-point to the true top, and the gap of 1.0 eV is HSE06's by our DFT code.", "An electron that might trap itself beside it wasn't sought. Only the nearest neighbours are listed, so longer bonds may be left out."], "structure": {"cell": {"a": 10.694, "b": 10.692, "c": 8.369, "beta": 108.61}, "sites": [["Be", "8f", 0.0826, 0.1862, 0.0755], ["Be", "8f", 0.17, 0.4389, 0.4242], ["As", "4e", 0, 0.0746, 0.25], ["As", "4e", 0, 0.5503, 0.25], ["As", "8f", 0.0798, 0.3125, 0.5705], ["As", "8f", 0.1691, 0.0627, 0.9273], ["As", "8f", 0.2381, 0.3122, 0.2504]], "relaxed_in": "r²SCAN", "starting_structure": "a guess, made by putting other elements into another crystal's structure, and relaxing or resizing it with learned potentials"}, "values": {"host_band_gap_eV": 1.01, "stable_charges": [0], "transition_levels": []}, "ground_state": {"method": "r²SCAN", "program": "our DFT code", "energy_above_hull_meV_per_atom": 0, "magnetic_order": "none"}, "notes_on_the_results": {"notes": ["Charges from +2 to −2 were calculated, in a supercell of 48 atoms whose images lie 9.9 Å apart. There, at one mean-value k-point, away from Γ, VASP relaxed 17 defect structures with PBEsol, and then, with r²SCAN, the best at each charge that the defect held. A relaxation stops, often at its first step in the second functional, once it is predicted to gain under 4 meV more in the first or 8 meV in the second, and that gain is counted. One that runs out of steps may have up to 50 meV left. The size correction (after Kumagai and Oba) uses a static permittivity of 11.5 to 12.0 by axis. Of three sites it is on the one that is lowest at a charge of 0, by 0.08 and 0.09 eV in PBEsol. Its other charges were started only there, and on another site its levels may differ. Of the five sites that As has, only three were calculated.", "The defect is neutral at every Fermi level, with no level found in the gap. No positive state was found to be stable in the gap. No negative state was found to be stable in the gap.", "Counting from the valence-band top, the study from r²SCAN's energies, in the same gap, has no level in the gap.", "At a charge of 0, it has 2 Be at 2.14 Å and 2 As at 2.34 Å, where As had 2 Be at 2.21 Å and 2 As at 2.43 Å.", "The remaining notes are on the crystal's structure and ground state.", "At its size, the gap in r²SCAN is typically 20 to 40% too narrow, by our tests, and can be under half the real one."]}, "run_times": {"this_property": ["Our DFT code, r²SCAN single point (24 atoms, 18 k-points): 17 s on 4 vCPUs (AMD EPYC).", "Our DFT code, HSE06 single point with band energies, 2 runs (24 atoms, 45 k-points): 4.1 min (bands at 2 k-points) and 4.5 min (bands at 1 k-point) on 32 vCPUs (AMD EPYC).", "Our DFT code, r²SCAN single point with band energies (24 atoms, 45 k-points, bands at 4 k-points): 12 s on 16 vCPUs (AMD EPYC).", "Our DFT code, r²SCAN DFPT Γ-point phonons, permittivity and Born charges with their ground state (24 atoms, 100 k-points, further k-points of its own for the field's response): 5.8 min on 16 vCPUs (AMD EPYC).", "pydefect, finite-size charge corrections, 12 runs: 2 s each on 4 vCPUs (Intel Xeon), summing to 24 s.", "Its runs, timed or not, include those on the perfect crystal, and the semilocal search for the defect's structures."]}}